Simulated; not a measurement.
{"material": "CaAl₂ on ZnO(000-1)", "family": "contacts to zinc oxide and gallium oxide", "design": {"semiconductor": "ZnO", "face": "(000-1)", "contact": "CaAl2"}, "name": "CaAl₂ on ZnO(000-1)", "semiconductor": "ZnO", "semiconductor_face": "(000-1)", "contact": "CaAl2", "contact_structure": "relaxed from COD 1010450", "contact_space_group": "Fd-3m", "spin": "none, so any magnetic order is left out", "terminating_element": null, "segregated_element": null, "method": "Periodic cells of alternating semiconductor and contact, each with two interfaces and its own orientation of the contact, which takes the strain. The learned potential PET-MAD chose each cell's endings and arrangement. Our DFT code then relaxed all but the semiconductor's middle in r²SCAN (PAW, 480 eV). A barrier joins r²SCAN's Fermi level to the bulk's HSE06 band edges through the electrostatic potential in that middle, with spin–orbit coupling in the valence edge. It is the named face's, and the interface energy is the mean of that face's and the opposite one's. The interface energy is against the bulk semiconductor and the strained contact, whose strain energy is the learned potential's, at the chemical potentials given, which are in the middle of any range that is left free, and against the pure element for any added atoms. That with no reservoir has each cell at the potentials that favour it least, of those that the two crystals allow. A relaxation has settled once its forces are under 0.12 eV/Å and the next step promises under 0.03 eV, or once they are under 0.35 eV/Å and two steps have gained under 0.03 eV.", "check_against_measurements": {"summary": "This method failed its comparison with measurements on such contacts. Against published electron barriers of 28 contacts on ZnO and β-Ga₂O₃, it was 0.57 eV off (root mean square), and 0.28 eV too low on average. The difference between two contacts was 0.75 eV off, which is worse than the 0.25 eV of predicting none, as it makes barriers vary with the metal far more than measured ones do. Compounds and interface energies are unchecked. That comparison came before the search was made to favour stoichiometric faces, and a rerun of most of its cases was still worse than predicting none. The calculated gaps of ZnO and β-Ga₂O₃ are only 2.50 and 4.19 eV, against a measured 3.35 (as quoted in Allen's thesis, University of Canterbury, 2008) and 4.88 (as quoted by Mock et al., Physical Review B 96, 245205, 2017), so hole barriers are probably too low. So these values are this method's, and aren't known to be a real contact's.", "properties": {}}, "notes": ["on this polar face the barrier is rough, as the potential's slope in the semiconductor's middle is followed in a straight line to the face", "every interface is clean and at 0 K; the search lets the outer 3 to 4 Å of each crystal mix, which for a reactive metal can take up most or all of the contact, as that may be only 11 Å thick", "the search is short and can miss the lowest arrangement, and the barriers have no image lowering or band bending", "the k-mesh is shifted to leave out the zone's centre, so states at a band's very edge aren't sampled; a negative barrier means that the Fermi level lies in the band, and its size is rough", "VASP supplied the band edges' small steps from the k-mesh to the true extrema, and the spin–orbit shift", "in choosing the cells, any more or less O than a stoichiometric face has was priced at whichever end of the semiconductor's range of chemical potentials favours it least", "the search could add or remove outer atoms, so the element that meets the contact needn't be the one that usually ends this face"], "caution": "Some of these results are doubtful; see the notes after them.", "electron_barrier_eV": -0.05, "hole_barrier_eV": 2.55, "hse06_band_gap_eV": 2.5, "interface_energy_J_per_m2": -5.15, "interface_energy_with_no_reservoir_J_per_m2": -3.39, "values_are": "means over the cells", "cells_without_a_result": 0, "barrier_standard_error_eV": 0.27, "barrier_standard_error_is": "from the 0.27 eV by which such a contact's cells usually scatter", "chemical_potentials_against_the_elements_eV": {"Zn": -1.64, "O": -1.64, "Ca": -0.55, "Al": -0.27}, "cells": [{"contact_face": "(111)", "contact_strains_percent": [-0.6, -0.6], "area_angstrom2": 27.3, "formula": "Al12Ca8O27Zn24", "electron_barrier_eV": -0.05, "hole_barrier_eV": 2.55, "interface_energy_J_per_m2": -5.15, "rough_electron_barrier_at_the_opposite_face_eV": -0.15, "depth_of_the_deepest_atom_whose_bonding_differs_from_the_bulks_angstrom": 5.2, "k_mesh": [6, 6, 1], "largest_force_eV_per_angstrom": 0.081, "relaxation_settled": true, "thickest_mixed_layer_angstrom": 4.0, "contact_atoms": 20, "contact_atoms_over_3.6_angstrom_from_the_semiconductors": 7, "structure_from_the_learned_potential": {"lattice_angstrom": [[4.858, 2.805, 0.0], [-4.858, 2.805, 0.0], [-0.351, 0.168, 38.585]], "species": ["Ca", "Al", "Ca", "O", "Al", "O", "Al", "O", "O", "Al", "O", "Ca", "O", "Zn", "Zn", "Zn", "Zn", "Zn", "Zn", "O", "O", "O", "Zn", "Zn", "Zn", "O", "O", "O", "Zn", "Zn", "Zn", "O", "O", "O", "Zn", "Zn", "Zn", "O", "O", "O", "Zn", "Zn", "Zn", "O", "O", "O", "Zn", "Zn", "Zn", "O", "O", "O", "Zn", "Zn", "Zn", "Ca", "Ca", "O", "O", "O", "Al", "Ca", "Al", "Al", "Al", "Ca", "Al", "Ca", "Al", "Al", "Al"], "cartesian_positions_angstrom": [[-2.884, 3.481, -15.362], [0.357, 3.402, -14.922], [-1.213, 0.725, -14.034], [0.823, 1.841, -13.734], [-0.83, 3.68, -12.609], [-1.948, 2.323, -12.58], [1.324, 1.937, -12.036], [-1.791, 5.017, -11.956], [0.621, 3.512, -11.543], [-3.004, 2.001, -11.199], [-4.027, 3.418, -11.044], [-0.915, 5.508, -9.769], [-2.11, 1.671, -9.772], [-1.72, 2.698, -8.178], [1.093, 1.304, -7.613], [0.57, 3.851, -7.629], [-1.624, 2.801, -5.606], [-0.01, -0.007, -5.624], [1.652, 2.823, -5.575], [1.622, 0.939, -4.922], [-1.598, 0.935, -4.928], [-0.022, 3.75, -4.92], [1.619, 0.935, -2.929], [-1.619, 0.935, -2.929], [0.0, 3.74, -2.929], [-1.619, 2.805, -2.296], [0.0, 0.0, -2.296], [1.619, 2.805, -2.296], [-1.619, 2.805, -0.316], [0.0, 0.0, -0.316], [1.619, 2.805, -0.316], [1.619, 0.935, 0.316], [-1.619, 0.935, 0.316], [0.0, 3.74, 0.316], [1.619, 0.935, 2.296], [-1.619, 0.935, 2.296], [0.0, 3.74, 2.296], [-1.619, 2.805, 2.929], [0.0, 0.0, 2.929], [1.619, 2.805, 2.929], [-1.596, 2.814, 4.894], [-0.001, -0.033, 4.894], [1.594, 2.814, 4.894], [1.619, 0.931, 5.501], [-1.62, 0.931, 5.497], [-0.001, 3.736, 5.622], [-3.239, 3.731, 7.438], [3.238, 3.731, 7.436], [-0.001, 3.731, 7.627], [-0.005, 0.038, 8.158], [1.661, 2.777, 8.156], [-1.658, 2.77, 8.16], [0.015, 0.7, 10.078], [-2.256, 2.466, 10.078], [2.206, 2.428, 10.083], [-0.015, 3.726, 11.906], [3.223, 3.724, 13.277], [-3.596, 2.067, 13.445], [0.337, 2.046, 13.436], [-1.648, 4.256, 13.444], [1.602, 0.922, 13.865], [-0.014, 3.719, 15.021], [-2.444, 2.322, 16.853], [0.003, 0.902, 16.842], [2.397, 2.293, 16.838], [-0.015, 3.714, 18.523], [3.234, 3.707, 19.135], [1.594, 0.914, 19.743], [4.014, 2.334, 21.393], [-0.854, 2.325, 21.448], [1.59, 3.712, 21.508]]}, "structure_relaxed_in_r2scan": {"lattice_angstrom": [[4.858, 2.805, 0.0], [-4.858, 2.805, 0.0], [-0.341, 0.188, 38.596]], "species": ["Ca", "Al", "Ca", "O", "Al", "O", "Al", "O", "O", "Al", "O", "Ca", "O", "Zn", "Zn", "Zn", "Zn", "Zn", "Zn", "O", "O", "O", "Zn", "Zn", "Zn", "O", "O", "O", "Zn", "Zn", "Zn", "O", "O", "O", "Zn", "Zn", "Zn", "O", "O", "O", "Zn", "Zn", "Zn", "O", "O", "O", "Zn", "Zn", "Zn", "O", "O", "O", "Zn", "Zn", "Zn", "Ca", "Ca", "O", "O", "O", "Al", "Ca", "Al", "Al", "Al", "Ca", "Al", "Ca", "Al", "Al", "Al"], "cartesian_positions_angstrom": [[-2.915, 3.485, -15.397], [0.333, 3.413, -14.922], [-1.221, 0.738, -14.019], [0.833, 1.856, -13.749], [-0.849, 3.687, -12.609], [-1.905, 2.287, -12.497], [1.305, 1.948, -12.039], [-1.813, 5.014, -11.948], [0.601, 3.514, -11.547], [-3.032, 1.998, -11.174], [-4.058, 3.414, -11.081], [-0.933, 5.532, -9.78], [-2.245, 1.628, -9.684], [-1.573, 2.683, -8.158], [1.042, 1.288, -7.649], [0.777, 3.952, -7.731], [-1.63, 2.778, -5.609], [0.01, -0.018, -5.57], [1.646, 2.835, -5.597], [1.63, 0.95, -4.922], [-1.592, 0.917, -4.912], [-0.03, 3.735, -4.916], [1.619, 0.935, -2.929], [-1.619, 0.935, -2.929], [0.0, 3.74, -2.929], [-1.619, 2.805, -2.296], [0.0, 0.0, -2.296], [1.619, 2.805, -2.296], [-1.619, 2.805, -0.316], [0.0, 0.0, -0.316], [1.619, 2.805, -0.316], [1.619, 0.935, 0.316], [-1.619, 0.935, 0.316], [0.0, 3.74, 0.316], [1.619, 0.935, 2.296], [-1.619, 0.935, 2.296], [0.0, 3.74, 2.296], [-1.619, 2.805, 2.929], [0.0, 0.0, 2.929], [1.619, 2.805, 2.929], [-1.597, 2.821, 4.902], [-0.002, -0.031, 4.902], [1.59, 2.819, 4.902], [1.616, 0.935, 5.49], [-1.622, 0.936, 5.483], [-0.004, 3.739, 5.619], [-3.25, 3.739, 7.438], [3.239, 3.741, 7.43], [-0.007, 3.742, 7.647], [-0.009, 0.049, 8.132], [1.659, 2.786, 8.131], [-1.67, 2.782, 8.14], [-0.002, 0.695, 10.083], [-2.241, 2.431, 10.055], [2.191, 2.425, 10.054], [-0.008, 3.73, 11.932], [3.229, 3.725, 13.135], [-3.565, 2.064, 13.497], [0.325, 2.032, 13.466], [-1.649, 4.276, 13.467], [1.606, 0.93, 13.92], [-0.016, 3.713, 15.018], [-2.455, 2.32, 16.911], [-0.0, 0.884, 16.873], [2.39, 2.255, 16.86], [-0.031, 3.707, 18.529], [3.203, 3.68, 19.17], [1.599, 0.91, 19.778], [4.02, 2.322, 21.414], [-0.856, 2.33, 21.457], [1.6, 3.718, 21.532]]}}], "notes_on_the_results": {"notes": ["in cell 1 the two interfaces together hold much more O than the semiconductor's formula gives, as the search could add and remove atoms; a real contact with less O to draw on could have another barrier", "at electron barriers under 0.37 eV the Fermi level is inside r²SCAN's own conduction band, whose electrons may hold the barrier up", "in its cell the two crystals have mixed, so the interface isn't abrupt: the barrier there is that of the mixed layer found, and not of the contact's own crystal and face, and the interface energy includes the heat of that reaction, as far as this thin cell and short search let it go", "the search could add or remove atoms at the chemical potentials given, as if from a reservoir, and the interface energy includes what that gained; had the two crystals been their only source, with pure elements left over, the same cells would give −3.39 J/m², or less if those elements reacted in turn"]}, "run_times": ["structure search with the learned potential PET-MAD (71 atoms): 349 s on 16 vCPUs (AMD EPYC).", "r²SCAN relaxation in our DFT code (71 atoms): 97 s on 16 vCPUs (Intel Xeon).", "r²SCAN single point in our DFT code (71 atoms): 216 s on 16 vCPUs (Intel Xeon)."]}